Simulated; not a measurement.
{"formula": "FeAt3O9", "space_group": "P6_3", "property": "electric field gradients and quadrupole couplings", "method": {"name": "r²SCAN", "program": "dft", "known_error": "In our tests on 74 crystals, none a known magnet or with a U, 83 quadrupole couplings lay typically 10% from the measured ones, but small ones can be far off, and in four salts with nearly degenerate d orbitals Fe's Mössbauer splittings were mostly 1.6 to 3 times too large."}, "notes": ["The gradients are for atoms at rest. Vzz is the tensor's principal value of largest size. A coupling is the size of eQVzz/h, for the isotope's tabulated quadrupole moment Q (Stone, IAEA, INDC(NDS)-0833, 2021). A site's number counts its element's sites in the structure's order.", "Spin–orbit coupling is left out, which can move the gradients at and beside At. In our tests it moved some heavy elements' by next to nothing, and Bi's in Bi₂Se₃ by over half.", "We haven't compared a gradient at At with measurement, so the known error doesn't cover it.", "The gradients are those of the magnetic state, whose order, uneven filling of the orbitals or slight distortion can give a site a gradient or an asymmetry that the structure's symmetry forbids. Where it makes a site's atoms differ, the largest is given. An NQR line leaves out the hyperfine field of that order, which would split it.", "The remaining notes are on the crystal's structure and ground state.", "Nearly all the compounds of At from which the hull is built are copies of like elements' compounds, so a missing competing phase is likelier than usual.", "Spin–orbit coupling, left out unless a result names it, is strong in At. In our r²SCAN tests it raised four astatides' formation energies by 0.2 eV per At atom, lowered KAtF₄'s by as much, and narrowed the astatides' gaps by up to 0.9 eV.", "With spin–orbit coupling a gap in r²SCAN is usually too narrow, so it needn't be nearer the real one than the gap without.", "r²SCAN can choose the wrong magnetic order, or give one to a crystal that really has none."], "caution": "The crystal's structure or ground state is in some doubt; see the notes after the results.", "structure": {"cell": {"a": 9.064, "c": 5.136}, "sites": [["Fe", "2b", "1/3", "2/3", 0], ["At", "6c", 0.0315, 0.3416, 0.4238], ["O", "6c", 0.0862, 0.2277, 0.1513], ["O", "6c", 0.1228, 0.5638, 0.2202], ["O", "6c", 0.1924, 0.7254, 0.7663]], "relaxed_in": "r²SCAN", "starting_structure": "a guess, made by putting other elements into another crystal's structure, with its cell estimated from like compounds, by learned potentials and a fit to DFT's volumes"}, "values": {"sites": {"Fe": {"Vzz_1e21_V_per_m2": 0.006, "asymmetry": 0.0}, "At": {"Vzz_1e21_V_per_m2": -62.2, "asymmetry": 0.48}, "O1": {"Vzz_1e21_V_per_m2": 13.5, "asymmetry": 0.45, "Vzz_axis": "towards a neighbouring At", "isotope": "17O", "quadrupole_coupling_size_MHz": 8.34, "highest_NQR_line_MHz": 2.41}, "O2": {"Vzz_1e21_V_per_m2": 10.7, "asymmetry": 0.48, "Vzz_axis": "towards a neighbouring At", "isotope": "17O", "quadrupole_coupling_size_MHz": 6.61, "highest_NQR_line_MHz": 1.9}, "O3": {"Vzz_1e21_V_per_m2": 11.9, "asymmetry": 0.59, "Vzz_axis": "towards a neighbouring At", "isotope": "17O", "quadrupole_coupling_size_MHz": 7.34, "highest_NQR_line_MHz": 2.08}}}, "ground_state": {"method": "r²SCAN", "program": "dft", "energy_above_hull_meV_per_atom": 7, "magnetic_order": "antiferromagnetic"}, "notes_on_the_results": {"notes": ["By Löwdin's projections, O1's p orbital along the axis of Vzz holds 1.42 electrons, and the two across it 1.80 each on average; O2's p orbital along the axis of Vzz holds 1.49 electrons, and the two across it 1.80 each on average; O3's p orbital along the axis of Vzz holds 1.46 electrons, and the two across it 1.80 each on average. These counts move charge from anions to cations, so they compare only between sites with like neighbours, and to about 0.03 electron. In our tests such counts followed large changes of a gradient, but not always those of about 10%.", "The remaining notes are on the crystal's structure and ground state.", "The ground state's band edges weren't searched for again with spin–orbit coupling, so its gap with that may be too wide.", "Without a U, the gap in r²SCAN of a compound with moments on an open d shell can be several times too narrow."]}, "run_times": {"this_property": ["r²SCAN single point with electric field gradients (26 atoms, 128 k-points, spin-polarised): 61 s on 16 vCPUs (Intel Xeon).", "r²SCAN single point (26 atoms, 128 k-points, spin-polarised): 1.7 min on 16 vCPUs (Intel Xeon).", "Together these used 44 vCPU-minutes."]}}